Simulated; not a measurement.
{"material": "amorphous Zn₇₇In₂₃ oxide", "family": "amorphous oxide semiconductors", "design": {"base": "Zn", "second": "In", "second_percent": 23, "third": null, "third_percent": 0, "fourth": null, "fourth_percent": 0}, "nominal_atomic_percent": {"In": 10.87, "O": 52.72, "Zn": 36.41}, "method": "One cell of this glass, which learned potentials quenched from the melt and DFT then relaxed. One cell's values scatter about the glass's. Springs kept the hot anions from pairing. So fast a quench leaves more disorder than a real glass has, and the composition may really crystallise or unmix. VASP then calculated the cells in r²SCAN+rVV10 at one k-point, without spin. A cell counts as relaxed if no force is over 0.15 eV/Å. A learned potential proposes how the ions follow a strain or a field, and directions in which it slides are pinned. That can leave one cell's modulus a fifth too high. The moduli are Voigt's averages, an upper bound. Neighbours are counted within 1.32 times the cation's usual distance to its three nearest anions, and their means are over the cations. The mean bond length averages each kind of bond's median. The formation energy is from the elements' crystals and molecules, whose runs had their own cutoff and k-meshes, with no correction. The electrons' responses are plain r²SCAN's. The spectrum is of independent electrons on a finer mesh, with the empty bands raised by HSE06's shift. Tauc's line is fitted where α is 30,000 to 200,000 per cm, and no gap is given where it ends well below the cells' lowest transitions. The index is at 633 nm, from ε∞ in a finite field, with that spectrum's dispersion.", "check_against_measurements": {"summary": "Against measurements on dense films and bulk glasses of oxides and oxynitrides, this method's mean error, and its root-mean-square error in a change, were: density 1% low and 5% (45 cases); Young's modulus 18% low and 21% (29 cases); index 1% high and 3% (34 cases); dielectric constant κ 3% low and 37% (76 cases); Tauc gap 13% low and 23% (31 cases, and 1 with no value). Over amorphous materials of all sorts, they were 1% high and 2% for 50 bond lengths, and 1% high and 13% for 53 coordination numbers. No formation energy or thermal conductivity was compared.", "properties": {"density": {"bar": "met", "least_change_taken_as_resolved": "12%"}, "Young's modulus": {"bar": "missed, with an error in a change of 21% (23% among films), against a bar of 11% and 64% for predicting no change", "least_change_taken_as_resolved": "26%"}, "refractive index": {"bar": "missed, with an error in a change of 4.1% among films, against a bar of 3.5% and 19% for predicting no change", "least_change_taken_as_resolved": "7%"}, "dielectric constant κ": {"bar": "missed, with an error in a change of 37% (45% among films), against a bar of 15% and 90% for predicting no change", "least_change_taken_as_resolved": "57%"}, "mean bond length": {"bar": "missed, with an error in a change of 2.7% among films, against a bar of 2% and 22% for predicting no change", "least_change_taken_as_resolved": "4%"}, "mean coordination number": {"bar": "missed, with an error in a change of 13% (15% among films), against a bar of 10% and 69% for predicting no change", "least_change_taken_as_resolved": "17%"}}}, "atoms_in_the_cell": {"In": 10, "O": 50, "Zn": 35}, "density_g_per_cm3": 6.017, "youngs_modulus_gpa": 98.996, "mean_coordination": 4.356, "mean_bond_length_angstrom": 2.026, "formation_energy_ev_per_atom": -1.589, "bulk_modulus_gpa": 111.831, "shear_modulus_gpa": 36.599, "failures": [], "structure_from_the_learned_potential": {"cubic_cell_side_angstrom": 10.572, "positions_angstrom": {"In": [[0.467, 9.76, 5.698], [5.794, 5.411, 1.248], [7.185, 5.818, 8.786], [5.85, 8.256, 3.019], [0.456, 6.408, 5.687], [5.972, 0.012, 5.194], [1.356, 8.185, 2.872], [9.393, 5.645, 0.47], [8.346, 7.808, 5.989], [2.419, 9.595, 8.589]], "O": [[0.358, 7.077, 1.041], [6.671, 1.109, 0.587], [0.492, 2.863, 3.947], [0.672, 10.005, 2.004], [9.218, 9.522, 7.033], [3.854, 6.133, 1.667], [8.804, 5.835, 5.14], [5.324, 3.546, 2.168], [10.019, 4.214, 9.66], [8.007, 2.829, 4.407], [10.175, 8.175, 4.463], [8.66, 9.464, 1.346], [3.776, 8.116, 8.878], [2.204, 9.644, 4.365], [8.515, 7.172, 9.804], [6.663, 9.554, 9.08], [7.003, 6.636, 2.428], [2.24, 5.603, 9.374], [9.649, 4.848, 2.356], [6.998, 1.136, 6.635], [9.84, 0.372, 4.389], [1.839, 7.945, 6.602], [3.551, 0.266, 9.924], [1.68, 0.334, 7.098], [5.845, 4.248, 5.514], [7.37, 9.005, 4.482], [5.012, 10.025, 3.464], [8.996, 1.182, 9.296], [2.616, 1.456, 2.115], [4.452, 1.569, 4.896], [6.618, 7.147, 7.121], [2.768, 8.546, 1.298], [9.846, 2.222, 6.993], [4.452, 3.338, 10.236], [4.627, 7.233, 4.569], [9.85, 1.967, 1.515], [7.411, 4.536, 0.113], [1.785, 4.122, 1.328], [9.76, 6.782, 7.312], [7.427, 4.014, 7.704], [5.679, 8.703, 0.944], [3.987, 2.593, 7.422], [1.263, 4.579, 6.614], [1.571, 6.306, 3.86], [4.027, 5.504, 7.264], [4.508, 9.75, 6.583], [0.476, 9.494, 9.366], [1.417, 2.394, 9.292], [5.417, 6.229, 9.876], [3.234, 4.154, 4.261]], "Zn": [[6.288, 2.882, 0.43], [3.482, 3.133, 1.48], [3.218, 4.073, 6.198], [7.905, 0.084, 8.103], [0.215, 1.081, 8.418], [5.898, 2.836, 6.973], [10.435, 8.962, 0.571], [8.475, 5.939, 3.319], [8.821, 3.024, 8.623], [8.698, 1.441, 5.554], [3.331, 2.109, 9.245], [4.128, 4.909, 9.158], [9.892, 8.204, 8.511], [2.517, 10.407, 1.058], [0.372, 3.093, 5.77], [0.49, 2.955, 0.388], [3.416, 8.536, 5.426], [2.009, 5.994, 0.701], [5.455, 8.581, 7.941], [5.044, 3.258, 4.039], [5.38, 6.076, 5.988], [2.684, 6.766, 7.884], [1.039, 4.293, 8.555], [0.577, 1.168, 2.894], [4.15, 7.697, 0.243], [9.009, 9.527, 3.296], [9.179, 3.062, 2.974], [1.36, 4.389, 3.202], [8.555, 0.802, 0.635], [5.436, 10.43, 10.488], [3.547, 5.934, 3.582], [3.423, 0.5, 3.562], [7.804, 4.272, 5.669], [7.41, 8.526, 0.123], [3.451, 0.972, 6.466]]}}, "structure_relaxed_by_dft": {"cubic_cell_side_angstrom": 10.535, "positions_angstrom": {"In": [[0.459, 9.718, 5.674], [5.793, 5.397, 1.234], [7.199, 5.805, 8.747], [5.82, 8.236, 3.002], [0.441, 6.362, 5.673], [5.931, 0.018, 5.184], [1.345, 8.153, 2.858], [9.382, 5.622, 0.48], [8.319, 7.784, 5.972], [2.439, 9.568, 8.499]], "O": [[0.362, 7.065, 1.041], [6.635, 1.094, 0.627], [0.495, 2.843, 3.944], [0.655, 9.969, 1.996], [9.192, 9.488, 7.01], [3.853, 6.102, 1.65], [8.787, 5.799, 5.142], [5.337, 3.542, 2.158], [9.992, 4.201, 9.628], [7.941, 2.802, 4.385], [10.119, 8.128, 4.441], [8.616, 9.41, 1.344], [3.749, 8.067, 8.845], [2.185, 9.615, 4.338], [8.51, 7.156, 9.777], [6.628, 9.516, 9.048], [6.994, 6.623, 2.418], [2.241, 5.57, 9.34], [9.654, 4.838, 2.372], [6.953, 1.137, 6.617], [9.795, 0.365, 4.379], [1.805, 7.948, 6.585], [3.538, 0.257, 9.87], [1.655, 0.354, 7.05], [5.825, 4.243, 5.496], [7.328, 8.975, 4.482], [5.003, 10.014, 3.433], [8.946, 1.163, 9.283], [2.601, 1.464, 2.077], [4.42, 1.57, 4.878], [6.609, 7.121, 7.09], [2.773, 8.519, 1.321], [9.801, 2.204, 6.989], [4.465, 3.342, 10.196], [4.61, 7.218, 4.54], [9.804, 1.961, 1.515], [7.423, 4.525, 0.122], [1.781, 4.11, 1.317], [9.726, 6.741, 7.311], [7.394, 3.993, 7.688], [5.652, 8.664, 0.938], [3.961, 2.608, 7.406], [1.263, 4.558, 6.585], [1.574, 6.293, 3.864], [3.996, 5.508, 7.212], [4.468, 9.719, 6.577], [0.5, 9.489, 9.315], [1.408, 2.362, 9.262], [5.428, 6.211, 9.821], [3.217, 4.12, 4.216]], "Zn": [[6.292, 2.87, 0.413], [3.488, 3.145, 1.486], [3.213, 4.062, 6.15], [7.865, 0.085, 8.075], [0.199, 1.032, 8.418], [5.865, 2.837, 6.969], [10.389, 8.946, 0.549], [8.478, 5.955, 3.317], [8.792, 3.007, 8.613], [8.656, 1.427, 5.546], [3.324, 2.113, 9.229], [4.137, 4.895, 9.094], [9.866, 8.18, 8.495], [2.486, 10.373, 1.024], [0.384, 3.043, 5.768], [0.498, 2.929, 0.393], [3.396, 8.507, 5.405], [2.011, 5.979, 0.699], [5.429, 8.53, 7.916], [5.057, 3.242, 4.019], [5.37, 6.066, 5.955], [2.635, 6.735, 7.852], [1.046, 4.255, 8.525], [0.571, 1.163, 2.889], [4.13, 7.663, 0.231], [8.957, 9.487, 3.282], [9.134, 3.053, 2.97], [1.331, 4.383, 3.183], [8.521, 0.781, 0.653], [5.405, 10.392, 10.458], [3.541, 5.899, 3.563], [3.401, 0.508, 3.523], [7.79, 4.239, 5.665], [7.375, 8.485, 0.113], [3.396, 1.013, 6.429]]}}, "run_times": ["melt and quench on the learned potential PET-MAD-S 1.6 (with VASP's single points, to correct its pressure), 5 runs (95 to 104 atoms): 1,452 to 3,651 s each on 16 vCPUs (AMD EPYC, Intel Xeon).", "r²SCAN+rVV10 relaxation in VASP, 6 runs (95 to 104 atoms): 498 to 3,080 s each on 16 vCPUs (AMD EPYC, Intel Xeon).", "r²SCAN response to a field in VASP, 4 runs (95 to 104 atoms): 1,711 to 4,133 s each on 16 vCPUs (AMD EPYC, Intel Xeon).", "r²SCAN+rVV10 force constants in VASP, 4 runs (95 to 104 atoms): 1,394 to 1,632 s each on 16 vCPUs (AMD EPYC, Intel Xeon).", "r²SCAN+rVV10 elastic constants in VASP, 6 runs (95 to 104 atoms): 1,428 to 4,074 s each on 16 vCPUs (AMD EPYC).", "HSE06 levels in VASP, 4 runs (95 to 104 atoms): 246 to 515 s each on 16 vCPUs (AMD EPYC, Intel Xeon).", "r²SCAN optical spectrum in VASP, 4 runs (95 to 104 atoms): 1,636 to 2,552 s each on 16 vCPUs (AMD EPYC, Intel Xeon).", "r²SCAN response to a field in VASP (again, by damped steps, as the Born charges had missed their sum rule), 3 runs (97 to 104 atoms): 2,310 to 3,980 s each on 16 vCPUs (AMD EPYC, Intel Xeon).", "melt and quench on the learned potential PET-MAD-S 1.6 (97 atoms): 2,184 s on 16 vCPUs (Intel Xeon)."]}